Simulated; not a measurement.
{"formula": "LiNd2RhO6", "space_group": "P2_1/c", "property": "magnetic ground state among collinear orders", "method": {"name": "r²SCAN", "program": "our DFT code", "known_error": "On oxides and halides that come out as metals without a U in our tests, it told rightly whether a magnet has a net moment or is an antiferromagnet in 25 of 44, and gave moments to 32 of 38 that have no magnetic order. Its competing phases and elements may have used any of our builds. Put on one zero, their energies agreed within 0.13 meV per atom in nine of ten, but about one magnetic run in fifty ended in another state."}, "notes": ["The moments are spins alone, and a site's is that within a sphere whose radius is about 0.4 of its atom's shortest bond. That holds only a third to three quarters of a 4d or 5d ion's spin.", "A label such as O1 counts that element's sites, in the structure's order.", "Nd is calculated as trivalent, with its 4f electrons held in the core, so their moment and levels are left out. Its PAW file is pslibrary's, regenerated with an added f projector that was set by agreement with VASP.", "Without a U, r²SCAN can turn an insulating oxide or halide with moments into a metal.", "r²SCAN can give a metal moments that are too large, or that the real one lacks, and can choose the wrong order."], "caution": "Some of these results are doubtful; see the notes after them.", "structure": {"cell": {"a": 5.39, "b": 5.699, "c": 9.343, "beta": 124.14}, "sites": [["Li", "2a", 0, 0, 0], ["Nd", "4e", 0.2311, 0.0693, 0.7467], ["Rh", "2d", 0.5, 0, 0.5], ["O", "4e", 0.1558, 0.1904, 0.4538], ["O", "4e", 0.2732, 0.7156, 0.4543], ["O", "4e", 0.3402, 0.0232, 0.2522]], "relaxed_in": "r²SCAN", "starting_structure": "a calculated one from the Alexandria database"}, "values": {"magnetic_order_without_4f_moments": "ferromagnetic", "kind_of_order_is_decided_in_this_method": true, "net_moment_without_4f_moments_μB_per_formula_unit": 2.0, "magnetisation_without_4f_moments_T": 0.2, "site_moments_without_4f_moments_μB": {"Rh": 0.91, "O1": 0.1, "O2": 0.2, "O3": 0.09}, "spin_polarisation_at_fermi_level_percent_without_4f_moments": -100, "whole_band_gap_of_the_insulating_spin_eV": 3.04, "list_of_orders": [{"order": "parallel spins", "energy_meV_per_magnetic_atom": 0}, {"order": "spins opposed in none of the Rh–Rh pairs at 5.39 Å, half at 5.47 Å and all at 5.70 Å", "energy_meV_per_magnetic_atom": 5.1}, {"order": "spins opposed in all of the Rh–Rh pairs at 5.39 Å, all at 5.47 Å and none at 5.70 Å", "energy_meV_per_magnetic_atom": 7.7}, {"order": "spins opposed in all of the Rh–Rh pairs at 5.39 Å, 3/4 at 5.47 Å and half at 5.70 Å", "energy_meV_per_magnetic_atom": 8.3}]}, "ground_state": {"method": "r²SCAN", "program": "our DFT code", "energy_above_hull_meV_per_atom": 0}, "notes_on_the_results": {"notes": ["By their coarse meshes of k-points, the list's energies can be several meV off.", "The polarisation is averaged over about 0.1 eV, and is negative since it favours the minority spin.", "This is the lowest state found from ten collinear starts. The list's distances and energies, per Rh, are from rougher runs with fewer k-points, on the structure relaxed from parallel spins. With the two compared states relaxed and with the full k-points, the best other state of short period (spins opposed in all of the pairs at 5.39 Å, half at 5.47 Å and all at 5.70 Å) lies 7.1 meV per Rh higher. An order that turns over less often, as with two layers up and two down, or unevenly, as with one spin in four, lies closer to parallel spins, at +4.3 meV per Rh with the full k-points, but isn't counted as the best other state. The list leaves out further states, from +8.9 up.", "It is a half-metal, with its gap in the majority spin.", "The ground state leaves out spin–orbit coupling, which is strong on Rh, and can change or remove the moments, and with them the order and any gap."]}}